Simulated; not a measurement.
{"formula": "Ta6W5Rh", "space_group": "Immm", "property": "plasma frequency and Fermi velocity", "method": {"name": "r²SCAN", "program": "The DFT code and BoltzTraP2 26.3.1", "known_error": "In our tests on 28 metals, its plasma frequencies missed the measured ones by 13% in the median and were mostly too high, most of all in the magnets Fe and FeSn, at 1.7 and 2.6 times the measured."}, "notes": ["BoltzTraP2 interpolated the bands from 454 irreducible k-points. The sums over the Fermi surface are at 300 K, without spin–orbit coupling. The plasma frequency is Drude's, unscreened. All electrons are taken to have one mean free path λ, which isn't calculated. Correlations that make electrons heavier are left out."], "structure": {"cell": {"a": 4.557, "b": 6.426, "c": 13.64}, "sites": [["Ta", "4g", 0, 0.2481, 0], ["Ta", "8l", 0, 0.2511, 0.3329], ["W", "2b", 0, 0.5, 0.5], ["W", "4i", 0, 0, 0.1664], ["W", "4j", 0.5, 0, 0.3342], ["Rh", "2c", 0.5, 0.5, 0]], "relaxed_in": "r²SCAN", "starting_structure": "a calculated one from the Alexandria database"}, "values": {"plasma_frequency_eV": 5.21, "rms_fermi_velocity_1e5_m_per_s": 6.2, "resistivity_times_mean_free_path_1e-16_ohm_m2": 11.9, "lowest_plasma_frequency_eV": 4.83, "highest_plasma_frequency_eV": 5.58, "resistivity_times_mean_free_path_along_best_axis_1e-16_ohm_m2": 10.7, "resistivity_times_mean_free_path_along_worst_axis_1e-16_ohm_m2": 13.1}, "ground_state": {"method": "r²SCAN", "program": "dft", "energy_above_hull_meV_per_atom": 6, "magnetic_order": "none"}, "notes_on_the_results": {"notes": ["The plasma frequency is 5.58 eV along b, 5.19 along a and 4.83 along c, with a root mean square of 5.21. On their own k-mesh, these sums have 0.45 states per eV and atom at the Fermi level.", "The resistivity times λ is 10.7 × 10⁻¹⁶ Ω m² along b, 12.2 along a and 13.1 along c, with a harmonic mean of 11.9."]}, "run_times": {"this_property": ["r²SCAN single point with band energies, 5 runs (12 atoms, 240 k-points): from 10 s (bands at 77 k-points) to 30 s (bands at 320 k-points) on 16 vCPUs (AMD EPYC), summing to 1.7 min.", "BoltzTraP2, band interpolation and Boltzmann transport, 3 runs (12 atoms): from 7 s (9 bands, 77 irreducible k-points) to 9 s (10 bands, 454 irreducible k-points) on 4 vCPUs (AMD EPYC), summing to 24 s.", "Together these used 29 vCPU-minutes."]}}